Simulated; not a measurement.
{"formula": "NiRh2Zn8", "space_group": "Immm", "property": "plasma frequency and Fermi velocity", "method": {"name": "r²SCAN", "program": "Our DFT code and BoltzTraP2 26.3.1", "known_error": "In our tests on 28 metals, its plasma frequencies missed the measured ones by 13% in the median and were mostly too high, most of all in the magnets Fe and FeSn, at 1.7 and 2.6 times the measured."}, "notes": ["BoltzTraP2 interpolated the bands from 645 irreducible k-points. The sums over the Fermi surface are at 300 K, without spin–orbit coupling. The plasma frequency is Drude's, unscreened. All electrons are taken to have one mean free path λ, which isn't calculated. Correlations that make electrons heavier are left out."], "structure": {"cell": {"a": 4.071, "b": 6.595, "c": 11.171}, "sites": [["Ni", "2a", 0, 0, 0], ["Rh", "4i", 0, 0, 0.2912], ["Zn", "4h", 0, 0.1906, 0.5], ["Zn", "4j", 0.5, 0, 0.1428], ["Zn", "8l", 0, 0.2919, 0.1421]], "relaxed_in": "r²SCAN", "starting_structure": "a calculated one from the Alexandria database"}, "values": {"plasma_frequency_eV": 5.0, "rms_fermi_velocity_1e5_m_per_s": 6.52, "resistivity_times_mean_free_path_1e-16_ohm_m2": 13.5, "lowest_plasma_frequency_eV": 3.55, "highest_plasma_frequency_eV": 6.13, "resistivity_times_mean_free_path_along_best_axis_1e-16_ohm_m2": 9.5, "resistivity_times_mean_free_path_along_worst_axis_1e-16_ohm_m2": 24.0}, "ground_state": {"method": "r²SCAN", "program": "our DFT code", "energy_above_hull_meV_per_atom": 79, "magnetic_order": "none"}, "repeats": [{"of": "a sum over the Fermi surface", "report": ["Fermi surface at 300 K, on the structure that our DFT code relaxed, by BoltzTraP2 on VASP's bands in r²SCAN without spin–orbit coupling.", "The plasma frequency is 6.13 eV along a, 4.99 along b and 3.53 along c, with a root mean square of 5.00. The root-mean-square velocity is 6.51 × 10⁵ m/s. On its own k-mesh and at 300 K, this sum has 0.31 states per eV and atom at the Fermi level.", "With one mean free path for all electrons, the resistivity times that path is 9.51 × 10⁻¹⁶ Ω m² along a, 13.4 along b and 24.1 along c, with a harmonic mean of 13.6.", "Each run chooses its own uniform k-mesh, which here has 4,320 points, so part of any difference from another run may be the mesh's."], "run_times": {"this_calculation": ["BoltzTraP2, band interpolation and Boltzmann transport, 3 runs (11 atoms, 7 bands): from 8 s (98 irreducible k-points) to 12 s (645 irreducible k-points) on 4 vCPUs (AMD EPYC), summing to 32 s."]}}], "notes_on_the_results": {"notes": ["The plasma frequency is 6.13 eV along a, 5.00 along b and 3.55 along c, with a root mean square of 5.00. On their own k-mesh, these sums have 0.31 states per eV and atom at the Fermi level.", "The resistivity times λ is 9.50 × 10⁻¹⁶ Ω m² along a, 13.4 along b and 24.0 along c, with a harmonic mean of 13.5."]}, "run_times": {"this_property": ["Our DFT code, r²SCAN single point with band energies, 5 runs (11 atoms, 300 k-points): from 8 s (bands at 98 k-points) to 19 s (bands at 645 k-points) on 16 vCPUs, summing to 76 s.", "BoltzTraP2, band interpolation and Boltzmann transport, 3 runs (11 atoms, 7 bands): from 12 s (249 irreducible k-points) to 13 s (645 irreducible k-points) on 4 vCPUs (AMD EPYC), summing to 38 s.", "Together these used 23 vCPU-minutes."]}}